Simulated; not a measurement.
{"formula": "MgCrP2O7", "space_group": "C2", "property": "magnetic ground state among collinear orders", "method": {"name": "r²SCAN+U (U = 1 eV on Cr)", "program": "dft", "known_error": "On oxides and halides with a U in our tests, it told rightly whether a magnet has a net moment or is an antiferromagnet in 158 of 184, missed measured ordered moments by 0.3 μB on average, and gave an order to 10 of 11 that really have none. Its competing phases and elements may have used one too. Put on one zero, their energies agreed within 0.13 meV per atom in nine of ten, but about one magnetic run in fifty ended in another state."}, "notes": ["The moments are spins alone, and a site's is that within a sphere whose radius is about 0.4 of its atom's shortest bond.", "In our tests on oxides, the gap in r²SCAN with a U missed measured ones by 0.5 eV on average, and was about as often too wide as too narrow."], "caution": "Some of these results are doubtful; see the notes after them.", "structure": {"cell": {"a": 6.637, "b": 8.337, "c": 4.529, "beta": 105.02}, "sites": [["Mg", "2a", 0, 0, 0], ["Cr", "2a", 0, 0.3773, 0], ["P", "4c", 0.208, 0.677, 0.4098], ["O", "2b", 0, 0.6277, 0.5], ["O", "4c", 0.1268, 0.1865, 0.284], ["O", "4c", 0.1859, 0.8339, 0.2429], ["O", "4c", 0.2372, 0.5343, 0.2115]], "relaxed_in": "r²SCAN+U (U = 1 eV on Cr)", "starting_structure": "a calculated one from the Materials Project"}, "values": {"magnetic_order": "antiferromagnetic", "kind_of_order_is_decided_in_this_method": false, "net_moment_μB_per_formula_unit": 0.0, "site_moments_μB": {"Cr": [3.21, -3.21]}, "list_of_orders": [{"order": "the ground state's order (spins opposed in all of the Cr–Cr pairs at 4.53 Å and all at 5.33 Å)", "energy_meV_per_magnetic_atom": -0.5}, {"order": "parallel spins", "energy_meV_per_magnetic_atom": 0}, {"order": "spins opposed in all of the Cr–Cr pairs at 4.53 Å and half at 5.33 Å", "energy_meV_per_magnetic_atom": 0.2}, {"order": "spins opposed in none of the Cr–Cr pairs at 4.53 Å and half at 5.33 Å", "energy_meV_per_magnetic_atom": 0.5}]}, "ground_state": {"method": "r²SCAN+U", "program": "dft", "energy_above_hull_meV_per_atom": 25}, "notes_on_the_results": {"notes": ["By their coarse meshes of k-points, the list's energies can be several meV off.", "Another structure of this formula, one from the Materials Project in space group P-1, lies 14 meV per atom below the crystal.", "The magnetic order is undecided, since the lowest states are too close to rank with confidence. One of them has a net moment of 4.0 μB per formula unit, and the values are for another. Spins are opposed in all of the Cr–Cr pairs at 4.53 Å and in all at 5.33 Å.", "This is the lowest state found from six collinear starts. The list's distances and energies, per Cr, are from rougher runs with fewer k-points, on the structure relaxed from parallel spins. With the full k-points, and relaxed only where that promised a gain, this state lies 0.5 meV per Cr below parallel spins. Relaxing this order promised next to no gain, so its structure is the one to which the parallel start relaxed. In the rougher runs, an opposed order at +0.8 meV per Cr has a gap in r²SCAN+U that is 0.22 eV wider than parallel spins'. The list leaves out further states, from +0.8 up.", "The electrons with a U may settle in several states, and this is the lowest that a search found in this cell."]}}